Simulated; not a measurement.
{"formula": "LiUO2(PO4)·4H2O", "space_group": "P4/n", "property": "lattice thermal conductivity", "of": {"temperature_K": 600}, "method": {"name": "the phonons' Boltzmann equation with three-phonon, four-phonon and isotope scattering, and wave-like tunnelling between branches, on forces from r²SCAN+rVV10", "program": "The DFT code, phono3py 4.13 and FourPhonon 1.3, with our own scripts for the force constants", "known_error": "In our tests near 300 K, some in PBEsol, crystals that were too anharmonic for this method or had imaginary modes came out at 0.3 to 4 times the measured value."}, "notes": ["An element's sites are numbered in the order in which the structure lists them.", "Wavevectors q are in the reciprocal axes of the conventional cell.", "The vibrations are calculated without spin–orbit coupling, which can shift them with such heavy atoms.", "The remaining notes are on the crystal's structure and ground state.", "Where empty 5f levels set the gap, that in r²SCAN+rVV10 can be far narrower than a hybrid functional's, and we haven't tested it against measurement.", "With spin–orbit coupling a gap in r²SCAN+rVV10 is usually too narrow, so it needn't be nearer the real one than the gap without."], "caution": "Some of these results are doubtful; see the notes after them.", "structure": {"origin_choice": 2, "cell": {"a": 6.874, "c": 8.987}, "sites": [["Li", "2a", 0.25, 0.75, 0], ["U", "2c", 0.25, 0.25, 0.3989], ["H", "8g", 0.0807, 0.1058, 0.8838], ["H", "8g", 0.0761, 0.8348, 0.2293], ["P", "2b", 0.25, 0.75, 0.5], ["O", "2c", 0.25, 0.25, 0.2003], ["O", "2c", 0.25, 0.25, 0.5973], ["O", "8g", 0.0308, 0.8063, 0.1284], ["O", "8g", 0.0798, 0.6924, 0.6021]], "relaxed_in": "r²SCAN+rVV10", "starting_structure": "a measured one from the Crystallography Open Database"}, "values": {"conductivity_W_per_m_K": null}, "ground_state": {"method": "r²SCAN+rVV10", "program": "dft", "energy_above_hull_meV_per_atom": 0, "magnetic_order": "none"}, "notes_on_the_results": {"notes": ["The conductivity isn't settled, since the calculation gives its phonons a mean width of 27.6% of their frequencies, counting none as over 100%, which is too wide for the method, whose limit is 8%. That width may be the method's error, since the crystal has stiff bonds, with phonons up to 3549 cm⁻¹, and where such bonds swing, as in a molecular ion, this method can overstate four-phonon scattering. Without four-phonon scattering, whose calculated rates are unsure once they are so high, the mean width would be 6.6%. The fitted force constants give no imaginary phonon.", "Much of the heat would pass by tunnelling between modes, which this method overestimates in a crystal of weakly bound layers, chains or molecules. The solution itself came to 2.24 W/(m K), as a mean over directions. That and the figures below may be far off, and count as no values. In our tests, crystals that were too anharmonic mostly came out at 0.4 to 0.9 times their measured conductivities, but CuI at 4 times. The force constants were fitted to the forces in 36 randomly displaced supercells, with Born charges found by perturbation theory with r²SCAN.", "By direction, the solution came to 2.34 W/(m K) in the plane of a and b, and 2.05 along c. The lowest isn't settled, since much of it is tunnelling between modes, which this method overestimates across weakly bound layers or chains.", "The heat capacity is 3.01 MJ/(m³ K). In displacements as large as classical thermal motion's, the cubic forces are 25% of the harmonic ones. The strongest bonds set that figure, which says little of a loosely held atom. Over all the modes, most of which carry little heat, the phonons' widths are on average 27.6% of their frequencies, and would be 6.6% without four-phonon scattering. Four-phonon collisions make 39% of the scattering of those that carry the heat.", "Half of the heat is carried by phonons below 49 cm⁻¹, and nine tenths below 139, in a spectrum that reaches 3549 and whose widest gap runs from 1716 to 3352. Half is carried by free paths of over 5.5 nm, in modes that hold 0.93% of the heat capacity. Half is carried by phonons that are faster than 2.3 km/s, and half by those that live longer than 2.1 ps. These medians follow whichever modes still carry the heat, so more scattering can raise them.", "By frequency, in steps of 25 cm⁻¹ from zero, the shares of the heat are 19, 38, 23, 6, 3, 2, 2, 1 and 1%, with 4% above 225. By branch, counted from the lowest at each wavevector, the first 6 carry 16, 26, 24, 6, 1 and 3%, and the other 120 together 24%.", "These are the 8 modes with the largest shares of the heat on this mesh of 125 wavevectors, each with its number of equivalent wavevectors, its frequency, speed and lifetime, and their joint share: branch 2 at q = (1/5, 1/5, 1/5), ×8, 46 cm⁻¹, 3.6 km/s, 3.1 ps, 5.8%; branch 2 at q = (1/5, 0, 0), ×4, 20 cm⁻¹, 2.4 km/s, 9.0 ps, 5.1%; branch 3 at q = (1/5, 0, 0), ×4, 48 cm⁻¹, 3.8 km/s, 3.1 ps, 4.7%; branch 3 at q = (1/5, 0, 1/5), ×8, 49 cm⁻¹, 3.3 km/s, 2.5 ps, 4.3%; branch 1 at q = (1/5, 0, 1/5), ×8, 22 cm⁻¹, 1.8 km/s, 7.5 ps, 4.1%; branch 3 at q = (0, 0, 1/5), ×2, 24 cm⁻¹, 2.9 km/s, 13 ps, 3.6%; branch 2 at q = (1/5, 0, 1/5), ×8, 25 cm⁻¹, 1.8 km/s, 6.2 ps, 3.2%; branch 2 at q = (1/5, 1/5, 0), ×4, 45 cm⁻¹, 3.7 km/s, 2.7 ps, 3.0%. The modes nearest Γ also stand for the longer waves that the mesh misses, so their shares, and those of the lowest frequencies, depend on the mesh. The four-phonon rates are sampled at random, so the lifetime and share of a mode that is scattered mostly that way can be far off.", "It would be 22% higher without four-phonon scattering, the same with one isotope of each element, and the same by relaxation times, which treat every collision as resisting the flow. Tunnelling between modes gives 72% of it, or 1.6 W/(m K), which is left out of the shares of the heat above. Our own correction for the longest sound waves, which phono3py's mesh samples poorly, gives 4% of the conductivity. In grains of 100 nm, whose walls scatter every phonon, it is 2.19 W/(m K), or 98% as much. That includes 1.6 W/(m K) of tunnelling, which was calculated again with the walls' scattering added to the modes' widths. Of the heat in those grains, tunnelling aside, half is carried below 49 cm⁻¹ and nine tenths below 146, and the lowest three branches carry 64%. Tunnelling isn't calculated again for the mean values without four-phonon scattering and with one isotope of each element, but is held at 1.6 W/(m K).", "By the fitted force constants, the lowest optical mode at Γ is 51 cm⁻¹, moving the atoms mostly perpendicular to c, with 71% of its kinetic energy on U and 24% on O (11% on O4); and the lowest mode of the waves that double the cell, at Z, is 18 cm⁻¹, moving the atoms mostly perpendicular to c, with 63% of its kinetic energy on U and 28% on O (17% on O4). Under 40 cm⁻¹ the fit can be off by tens of cm⁻¹, and can hide a weak instability. A mode can be low because its atoms are heavy, so these shares needn't show which atom is held most loosely.", "At 600 K its phonons are strongly damped. Heat then also shifts their frequencies, which is left out, and can change the value by a third or more. The widths and the four-phonon share may be too high, and the conductivity too low, since the crystal has stiff bonds, with phonons up to 3549 cm⁻¹, and where such bonds swing, as in a molecular ion, this method can overstate four-phonon scattering. Hydrogen's zero-point motion is large, and its effect on the force constants is left out. In our test, r²SCAN gave LiH 1.5 times its measured conductivity, and NaH 3 times a pressed pellet's.", "A separate calculation of its harmonic spectrum, by frozen waves, found no imaginary mode at its own wavevectors."]}, "run_times": {"this_property": ["Drawing of randomly displaced supercells: 4 s on 4 vCPUs (AMD EPYC).", "r²SCAN+rVV10 single point, 40 runs: from 8 s (126 atoms, 4 k-points) to 46 s (210 atoms, 6 k-points) on 16 vCPUs (AMD EPYC), summing to 14 min.", "r²SCAN DFPT permittivity and Born charges with their ground state (42 atoms, 36 k-points): 2.5 min on 16 vCPUs (AMD EPYC).", "phono3py and FourPhonon, phonon Boltzmann transport with three-phonon scattering and randomly sampled four-phonon processes, after a fit of force constants to given forces (42 atoms, 125 three-phonon q-points): 8.3 min on 16 vCPUs (AMD EPYC).", "Together these used 6.7 vCPU-hours."]}}